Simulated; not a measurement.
{"formula": "BaCuTeF", "space_group": "P4/nmm", "property": "each d shell's own U and V, and the gap and moments with them", "method": {"name": "linear response for U and V, starting from the crystal as relaxed in r²SCAN", "program": "dft", "settings": {"element": "Cu"}, "run_in": "PBEsol+U+V", "as_run": ["Linear response in the DFT code, in PBEsol, gives this crystal no U. Cu has a full d shell, with every orbital at least 97% filled, and a full shell barely responds to a shift of its levels, so that a U from it would mean nothing."], "in_general": "U, the repulsion within a d shell, and V, that with the ligands' p shells, come from their occupations' response to shifted levels, self-consistently in PBEsol, on the ground state's structure and magnetic order. A U belongs to its functional and orbitals, here the 2+ ions'. Gaps missed measured ones by 0.7 eV on average. A 3d oxide's valence top can be falsely O p, as in LiCoO₂. The DFT code calculates the states, their responses and each U and V. Our own scripts take means, gaps and orbitals' shares from its outputs, and the middle of any V that it gives only as a range."}, "structure": {"origin_choice": 2, "cell": {"a": 4.422, "c": 9.415}, "sites": [["Ba", "2c", 0.25, 0.25, 0.3433], ["Cu", "2a", 0.75, 0.25, 0], ["Te", "2c", 0.25, 0.25, 0.8401], ["F", "2b", 0.75, 0.25, 0.5]], "relaxed_in": "r²SCAN", "starting_structure": "a calculated one from the Materials Project"}, "values": {"mean_U_by_linear_response_in_eV": null, "mean_V_to_the_ligands_by_linear_response_in_eV": null, "band_gap_by_PBEsol+U+V_in_eV": null, "largest_moment_of_an_atom_by_PBEsol+U+V_in_μB": null, "d_share_of_the_valence-band_top_by_PBEsol+U+V_in_%": null}, "notes_on_the_results": {"notes": ["Linear response in the DFT code, in PBEsol, gives this crystal no U. Cu has a full d shell, with every orbital at least 97% filled, and a full shell barely responds to a shift of its levels, so that a U from it would mean nothing."]}, "run_times": {"this_calculation": ["PBEsol+U+V ground state (8 atoms, 8 k-points): 4 s on 4 vCPUs (AMD EPYC)."]}}